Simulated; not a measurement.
{"formula": "Sc4C2SbSe", "space_group": "P-6m2", "property": "plasma frequency and Fermi velocity", "method": {"name": "r²SCAN", "program": "The DFT code and BoltzTraP2 26.3.1", "known_error": "In our tests on 28 metals, its plasma frequencies missed the measured ones by 13% in the median and were mostly too high, most of all in the magnets Fe and FeSn, at 1.7 and 2.6 times the measured."}, "notes": ["BoltzTraP2 interpolated the bands from 2016 irreducible k-points. The sums over the Fermi surface are at 300 K, without spin–orbit coupling. The plasma frequency is Drude's, unscreened. All electrons are taken to have one mean free path λ, which isn't calculated. Correlations that make electrons heavier are left out."], "structure": {"cell": {"a": 3.47, "c": 13.206}, "sites": [["Sc", "2g", 0, 0, 0.3587], ["Sc", "2h", "1/3", "2/3", 0.1768], ["C", "2i", "2/3", "1/3", 0.2654], ["Sb", "1a", 0, 0, 0], ["Se", "1d", "1/3", "2/3", 0.5]], "relaxed_in": "r²SCAN", "starting_structure": "a calculated one from the Open Quantum Materials Database"}, "values": {"plasma_frequency_eV": 3.26, "rms_fermi_velocity_1e5_m_per_s": 6.6, "resistivity_times_mean_free_path_1e-16_ohm_m2": 37.0, "lowest_plasma_frequency_eV": 0.6, "highest_plasma_frequency_eV": 3.98, "resistivity_times_mean_free_path_along_best_axis_1e-16_ohm_m2": 25.7, "resistivity_times_mean_free_path_along_worst_axis_1e-16_ohm_m2": 321}, "ground_state": {"method": "r²SCAN", "program": "dft", "energy_above_hull_meV_per_atom": 3, "magnetic_order": "none"}, "notes_on_the_results": {"notes": ["The plasma frequency is 3.98 eV in the ab plane and 0.60 along c, with a root mean square of 3.26. On their own k-mesh, these sums have 0.16 states per eV and atom at the Fermi level.", "The resistivity times λ is 25.7 × 10⁻¹⁶ Ω m² in the ab plane and 321 along c, with a harmonic mean of 37.0."]}, "run_times": {"this_property": ["r²SCAN single point with band energies, 2 runs (8 atoms, 363 k-points): 20 s (bands at 63 k-points) and 22 s (bands at 120 k-points) on 4 vCPUs (AMD EPYC).", "r²SCAN single point with band energies, 7 runs (8 atoms, 363 k-points): from 12 s (bands at 280 k-points) to 37 s (bands at 2,016 k-points) on 16 vCPUs (AMD EPYC), summing to 2.0 min.", "BoltzTraP2, band interpolation and Boltzmann transport, 5 runs (8 atoms, 3 bands): from 5 s (63 irreducible k-points) to 41 s (2,016 irreducible k-points) on 4 vCPUs (AMD EPYC), summing to 65 s.", "Together these used 40 vCPU-minutes."]}}